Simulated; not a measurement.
{"material": "amorphous B₅₅Zr₂₁Si₁₈Al₆ oxynitride with 39% N", "family": "silicate glasses and oxynitrides", "design": {"base": "B", "second": "Al", "second_percent": 6, "third": "Si", "third_percent": 18, "fourth": "Zr", "fourth_percent": 21, "nitrogen": 39}, "nominal_atomic_percent": {"Al": 2.48, "B": 22.74, "N": 22.87, "O": 35.78, "Si": 7.44, "Zr": 8.68}, "method": "One cell of this glass, which learned potentials quenched from the melt and DFT then relaxed. One cell's values scatter about the glass's. Springs kept the hot anions from pairing. So fast a quench leaves more disorder than a real glass has, and the composition may really crystallise or unmix. VASP then calculated the cells in r²SCAN+rVV10 at one k-point, without spin. A cell counts as relaxed if no force is over 0.15 eV/Å. A learned potential proposes how the ions follow a strain or a field, and directions in which it slides are pinned. That can leave one cell's modulus a fifth too high. The moduli are Voigt's averages, an upper bound. Neighbours are counted within 1.32 times the cation's usual distance to its three nearest anions, and their means are over the cations. The mean bond length averages each kind of bond's median. The formation energy is from the elements' crystals and molecules, whose runs had their own cutoff and k-meshes, with no correction. The electrons' responses are plain r²SCAN's. The spectrum is of independent electrons on a finer mesh, with the empty bands raised by HSE06's shift. Tauc's line is fitted where α is 30,000 to 200,000 per cm, and no gap is given where it ends well below the cells' lowest transitions. The index is at 633 nm, from ε∞ in a finite field, with that spectrum's dispersion.", "check_against_measurements": {"summary": "Against measurements on dense films and bulk glasses of oxides and oxynitrides, this method's mean error, and its root-mean-square error in a change, were: density 1% low and 5% (45 cases); Young's modulus 18% low and 21% (29 cases); index 1% high and 3% (34 cases); dielectric constant κ 3% low and 37% (76 cases); Tauc gap 13% low and 23% (31 cases, and 1 with no value). Over amorphous materials of all sorts, they were 1% high and 2% for 50 bond lengths, and 1% high and 13% for 53 coordination numbers. No formation energy or thermal conductivity was compared.", "properties": {"density": {"bar": "met", "least_change_taken_as_resolved": "12%"}, "Young's modulus": {"bar": "missed, with an error in a change of 21% (23% among films), against a bar of 11% and 64% for predicting no change", "least_change_taken_as_resolved": "26%"}, "refractive index": {"bar": "missed, with an error in a change of 4.1% among films, against a bar of 3.5% and 19% for predicting no change", "least_change_taken_as_resolved": "7%"}, "dielectric constant κ": {"bar": "missed, with an error in a change of 37% (45% among films), against a bar of 15% and 90% for predicting no change", "least_change_taken_as_resolved": "57%"}, "Tauc gap": {"bar": "missed, with an error in a change of 23%, against a bar of 9% and 39% for predicting no change", "least_change_taken_as_resolved": "26%"}, "mean bond length": {"bar": "missed, with an error in a change of 2.7% among films, against a bar of 2% and 22% for predicting no change", "least_change_taken_as_resolved": "4%"}, "mean coordination number": {"bar": "missed, with an error in a change of 13% (15% among films), against a bar of 10% and 69% for predicting no change", "least_change_taken_as_resolved": "17%"}}}, "atoms_in_the_cell": {"Al": 2, "B": 23, "N": 23, "O": 37, "Si": 8, "Zr": 9}, "density_g_per_cm3": 3.335, "mean_coordination": 3.929, "mean_bond_length_angstrom": 1.731, "formation_energy_ev_per_atom": -2.179, "failures": ["It gave no elastic constants. They came out unstable, which this method's noise can cause."], "structure_from_the_learned_potential": {"cubic_cell_side_angstrom": 10.441, "positions_angstrom": {"Al": [[3.229, 7.36, 10.427], [7.017, 1.41, 2.839]], "B": [[8.928, 1.596, 7.669], [5.204, 0.188, 1.167], [4.403, 2.369, 1.797], [5.085, 7.558, 3.146], [8.508, 1.523, 10.006], [6.786, 0.831, 5.597], [3.287, 2.774, 7.83], [0.653, 3.346, 7.66], [3.834, 5.614, 4.086], [8.621, 2.993, 1.562], [2.183, 2.176, 9.402], [9.483, 3.703, 6.058], [8.363, 7.161, 0.283], [6.797, 0.665, 8.116], [2.465, 10.278, 4.527], [1.709, 6.271, 8.441], [9.625, 5.762, 4.611], [2.849, 8.488, 2.777], [0.32, 4.112, 2.356], [0.066, 1.968, 3.506], [7.08, 2.878, 6.716], [7.44, 4.885, 5.477], [4.763, 1.808, 6.738]], "N": [[7.304, 7.09, 9.732], [2.148, 5.903, 9.764], [8.853, 4.758, 5.376], [6.504, 7.845, 3.126], [5.748, 7.043, 7.798], [9.024, 6.41, 3.481], [4.774, 6.248, 0.298], [8.093, 10.352, 2.528], [4.587, 6.172, 3.033], [0.647, 3.269, 3.469], [7.898, 1.405, 8.682], [3.775, 2.276, 9.14], [5.482, 1.395, 1.831], [6.625, 4.123, 6.358], [9.783, 3.767, 1.36], [6.297, 1.601, 6.878], [10.08, 0.815, 7.531], [4.589, 3.791, 1.468], [0.401, 3.547, 6.285], [4.067, 3.104, 6.644], [1.788, 0.686, 9.573], [6.24, 9.835, 8.438], [1.888, 2.784, 8.03]], "O": [[1.793, 3.212, 10.4], [1.977, 7.532, 3.442], [3.384, 8.477, 9.076], [0.09, 9.042, 9.085], [0.246, 8.438, 6.519], [10.178, 3.715, 8.642], [4.028, 0.018, 0.445], [10.08, 9.148, 3.889], [9.675, 0.854, 10.23], [9.564, 6.5, 0.368], [7.982, 2.376, 0.456], [3.101, 1.893, 1.922], [2.467, 9.295, 5.454], [2.352, 1.159, 4.803], [2.625, 8.362, 1.331], [4.214, 8.561, 3.176], [2.477, 6.272, 7.324], [8.448, 8.21, 7.659], [0.456, 6.105, 4.948], [9.956, 1.378, 4.615], [6.874, 5.412, 2.02], [8.295, 8.071, 1.309], [7.751, 10.342, 5.821], [8.074, 2.786, 2.777], [0.295, 6.556, 8.307], [0.965, 5.333, 2.004], [3.249, 4.408, 4.143], [3.814, 6.383, 5.28], [0.208, 1.065, 2.426], [6.734, 5.791, 4.736], [5.247, 4.758, 8.772], [8.532, 2.67, 6.696], [6.013, 9.518, 1.074], [4.107, 0.64, 6.928], [2.4, 9.89, 3.173], [0.21, 9.223, 1.48], [6.352, 1.315, 4.468]], "Si": [[7.179, 9.011, 2.062], [10.045, 8.002, 7.953], [5.831, 6.243, 9.354], [6.923, 8.223, 8.357], [9.76, 10.086, 2.545], [5.248, 5.32, 1.721], [7.347, 6.359, 3.289], [0.219, 0.232, 9.062]], "Zr": [[9.701, 10.152, 5.656], [4.935, 5.353, 6.765], [2.124, 0.314, 1.269], [0.269, 4.771, 10.261], [0.165, 7.237, 2.361], [2.064, 3.089, 5.051], [1.907, 7.365, 5.552], [3.629, 4.193, 10.132], [3.962, 10.298, 8.799]]}}, "structure_relaxed_by_dft": {"cubic_cell_side_angstrom": 10.405, "positions_angstrom": {"Al": [[3.138, 7.238, 10.378], [7.029, 1.412, 2.881]], "B": [[8.953, 1.615, 7.688], [5.1, 0.274, 1.265], [4.458, 2.464, 2.005], [5.055, 7.624, 3.05], [8.533, 1.46, 10.004], [6.811, 0.8, 5.629], [3.327, 2.726, 7.791], [0.718, 3.395, 7.708], [3.889, 5.778, 4.084], [8.602, 2.978, 1.549], [2.285, 2.07, 9.38], [9.521, 3.684, 6.059], [8.19, 7.116, 0.186], [6.813, 0.603, 8.122], [2.37, 10.239, 4.402], [1.73, 6.129, 8.338], [9.591, 5.757, 4.568], [2.824, 8.503, 2.662], [0.321, 4.117, 2.32], [10.344, 2.028, 3.527], [7.06, 2.844, 6.71], [7.43, 4.826, 5.431], [4.753, 1.659, 6.712]], "N": [[7.174, 6.97, 9.584], [2.113, 5.754, 9.679], [8.865, 4.731, 5.368], [6.474, 7.856, 3.082], [5.668, 6.96, 7.639], [8.988, 6.408, 3.44], [4.698, 6.168, 0.209], [8.036, 10.305, 2.5], [4.535, 6.242, 2.939], [0.618, 3.293, 3.455], [7.933, 1.309, 8.683], [3.872, 2.158, 9.05], [5.485, 1.452, 1.917], [6.585, 4.063, 6.291], [9.761, 3.753, 1.325], [6.292, 1.552, 6.897], [10.126, 0.857, 7.536], [4.577, 3.803, 1.458], [0.489, 3.501, 6.312], [3.99, 2.907, 6.532], [1.856, 0.616, 9.461], [6.251, 9.736, 8.414], [2.002, 3.043, 8.229]], "O": [[1.985, 2.775, 0.278], [2.044, 7.572, 3.516], [3.378, 8.385, 9.078], [0.041, 8.971, 9.062], [0.314, 8.461, 6.517], [10.14, 3.7, 8.652], [3.864, 0.181, 0.617], [10.084, 9.176, 3.933], [9.748, 0.86, 10.234], [9.382, 6.443, 0.246], [7.975, 2.316, 0.475], [3.209, 2.054, 2.469], [2.529, 9.276, 5.338], [2.074, 1.104, 4.799], [2.467, 8.061, 1.343], [4.2, 8.648, 2.994], [2.519, 6.088, 7.231], [8.419, 8.074, 7.569], [0.478, 6.15, 4.843], [9.751, 1.477, 4.621], [6.83, 5.436, 1.952], [8.11, 8.095, 1.117], [7.779, 10.28, 5.858], [8.084, 2.795, 2.787], [0.332, 6.495, 8.194], [0.985, 5.322, 1.94], [3.407, 4.539, 4.377], [3.924, 6.629, 5.216], [0.117, 1.083, 2.461], [6.715, 5.725, 4.666], [5.121, 4.696, 8.63], [8.527, 2.669, 6.728], [5.893, 9.569, 1.045], [4.127, 0.479, 6.93], [2.314, 9.919, 3.024], [0.085, 9.07, 1.514], [6.374, 1.296, 4.5]], "Si": [[7.094, 9.013, 1.973], [10.011, 7.942, 7.896], [5.711, 6.177, 9.2], [6.863, 8.122, 8.232], [9.687, 10.018, 2.552], [5.204, 5.345, 1.66], [7.316, 6.362, 3.239], [0.274, 0.186, 9.036]], "Zr": [[9.736, 10.197, 5.68], [4.836, 5.287, 6.601], [2.047, 0.893, 1.338], [0.146, 4.886, 10.216], [0.311, 7.247, 2.483], [2.122, 3.074, 4.939], [1.951, 7.393, 5.561], [3.595, 4.096, 10.048], [3.965, 10.217, 8.845]]}}, "run_times": ["melt and quench on the learned potential PET-MAD-S 1.6 (with VASP's single points, to correct its pressure), 6 runs (97 to 102 atoms): 5,649 to 7,595 s each on 4 vCPUs (AMD EPYC).", "r²SCAN+rVV10 relaxation in VASP, 6 runs (97 to 102 atoms): 227 to 694 s each on 16 vCPUs (AMD EPYC, Intel Xeon).", "r²SCAN response to a field in VASP, 4 runs (97 to 99 atoms): 732 to 1,732 s each on 16 vCPUs (AMD EPYC, Intel Xeon).", "r²SCAN+rVV10 force constants in VASP, 4 runs (97 to 99 atoms): 582 to 762 s each on 16 vCPUs (AMD EPYC, Intel Xeon).", "r²SCAN+rVV10 elastic constants in VASP, 5 runs (97 to 99 atoms): 701 to 838 s each on 16 vCPUs (AMD EPYC, Intel Xeon).", "HSE06 levels in VASP, 4 runs (97 to 99 atoms): 148 to 256 s each on 16 vCPUs (AMD EPYC).", "r²SCAN optical spectrum in VASP, 4 runs (97 to 99 atoms): 397 to 701 s each on 16 vCPUs (AMD EPYC, Intel Xeon).", "r²SCAN+rVV10 elastic constants in VASP, with no result: 1,032 s on 16 vCPUs (AMD EPYC)."]}